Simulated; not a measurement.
{"defect": "a vacancy of O", "passivant": "F", "place": "1.8 Å into the amorphous InGaZn₄O₇ from interface 1, amorphous InGaZn₄O₇ under amorphous HfO₂", "stack": "amorphous HfO₂ on amorphous InGaZn₄O₇", "series": ["the passivants of one O vacancy (at O92, a vacancy of O) in a stack of amorphous HfO₂ on amorphous InGaZn₄O₇, by the passivant", "F at the O vacancy of amorphous InGaZn₄O₇ in a stack of amorphous HfO₂ on amorphous InGaZn₄O₇, by its depth at interface 1, amorphous InGaZn₄O₇ under amorphous HfO₂"], "model": "The clean cell has 263 atoms and is 11.0 × 11.0 Å in the plane. It repeats 14 Å of amorphous InGaZn₄O₇ and 12 Å of amorphous HfO₂, with no vacuum. The periodic stack has 14 Å of amorphous InGaZn₄O₇ and 12 Å of amorphous HfO₂, with two abrupt interfaces and no hydrogen. Both glasses were melted and quenched together, with walls to keep their cations from mixing, on the learned potential NEP89, and then annealed on the learned potential PET-MAD, while a restraint kept the layers from polarising along the normal. This one was chosen from 10 that r²SCAN relaxed, by their energies, gaps, built-in fields and odd coordinations. r²SCAN aged it by keeping whichever of 560 local disturbances lowered it, and relaxed its atoms and its period at a fixed area. It is one model of many possible local structures.", "method": "Plane-wave PAW DFT in our DFT code, with waves that fade out about a cutoff of 510 eV and end at 561, the one k-point (¼, ¼, ¼) and 0.01 eV of Gaussian smearing. The meta-GGA r²SCAN and the screened hybrid HSE06 each relaxed all the atoms, at a fixed lattice. The learned potential PET-MAD, which knows no charge, relaxed 60 starts of the bare defect and 44 with the passivant, and proposed their forms. Rough neutral single points, and then the relaxed states' orbitals, suggested which charges could be stable with the Fermi level between about 0.0 and 2.7 eV on HSE06's scale below. No charge past ±4 was tried, nor past ±2 in a cell that differs from the clean one only by an O atom or an added H. r²SCAN relaxed the likeliest forms, and any that were built by rule, with the charge +2, +1 or 0 when bare and +1 or 0 with the passivant. In each charge that the bare defect or the passivated one held, it also relaxed any new form among the lowest two that another learned potential found from those forms and 32 or more distortions. For the bare and the passivated defect that search had two rounds, whose starts and forms are counted together, repeats included. The second had more and other distortions, and handed up to twice as many forms to r²SCAN. HSE06 relaxed the lowest of them, and further starts. Each charge's lowest state was then solved again with a free spin and a search for lower electronic states. A charge counts only if it stays at the defect, and its periodic images are removed by this study's own solution of Komsa and Pasquarello's model for layered dielectrics. The single points are only of the charges that HSE06 holds. So small a cell can't show a shallow level. A layer's band edges are calculated apart, in the same functional on a k-mesh, and lined up by the potential at its inner atoms. They are the bulk material's, and lack a thin layer's confinement, though a monolayer's are those of the lone sheet. A crystal's have r²SCAN's shift from spin–orbit coupling, which nothing else has, and a glass's lie in the tails of its bands. No energy has vibrations or temperature.", "known_errors": "Against 10 measured activation energies of H₂'s reaction with dangling bonds and of the H's loss, with zero-point terms, HSE06 was 0.35 eV off on average (16% of their size). That missed our marks, but beat predicting no change between like cases. The others' mean misses were: HISS 0.36 eV (17%), r²SCAN 0.39 eV (18%). At the Si and Ge of a channel, its barriers counted from H₂ in the gas were on average 0.33 eV too low (21%), and its energies to free an H atom 0.48 eV too high (18%). Some of the measured barriers count from H₂ dissolved in the oxide, which could move that first error by 0.1 eV (6%) either way. Those are all in Si, SiGe, SiC or SiO₂, and no other material's, passivant's or step's energy was checked. r²SCAN's anharmonic X–H stretches were on average 2.6% from 12 measured ones, some of them on free surfaces. That failed our check, as it did no better between like cases than predicting no change. Against 10 measured levels of dangling bonds at Si and SiC under SiO₂, HSE06 was 0.58 eV off on average (28% of the gap). That failed our check, as it did no better between like cases than predicting no change. On Si its +1/0 levels were on average 0.31 eV too low (28%), and its 0/−1 levels 0.13 eV too high (12%). On SiC those of a C adatom over a second-layer C, which may not be the measured centre, were 2.01 eV too high (62%). Against 46 measured levels of main-group defects in bulk crystals, placed in the middle of such stacks' channels, HSE06 gave a value for 43, and was 0.13 eV off on average (7% of the gap). That missed our marks, but beat predicting no change between like cases. Against 24 measured levels of transition metals placed likewise, HSE06 was 0.18 eV off on average (13% of the gap). That passed our check. Against 9 measured levels in insulators, which are less surely assigned, HSE06 gave a value for 7, and was 0.54 eV off on average (8% of the insulator's calculated gap), mostly too low. That missed our marks, but beat predicting no change between like cases. Against 36 measured valence offsets at insulators, HSE06 was 0.73 eV off on average (36% of their size), mostly too low. That missed our marks, but beat predicting no change between like cases. HSE06's isotropic hyperfine couplings were a median of 22% from 9 measured ones. That missed our marks, but beat predicting no change between like cases. A 4×4 k-mesh moved r²SCAN's formation energies of seven defects by up to 0.03 eV (about 1%) in a stack on Si that is 12 Å wide, and a Si vacancy's by 0.18 eV (about 5%) in one of 11 Å. The search for forms had one round unless the method says two, and it can miss a lower one, above all in a glass. After one round, a harder search put some charge over 0.1 eV lower in r²SCAN in 18 of 70 random defects, by 0.55 eV on average (19% of those formation energies) and up to 1.3. After two, a third round did so in 8 of 50 others, by 0.47 eV on average (23% of those formation energies) and up to 1.0. A state with fewer than two unpaired electrons had our DFT code's light search for lower electronic states, and its standard one lowered none of 180 such states. In 139 defects, VASP's r²SCAN levels on the same structures differed by 0.02 eV on average (0.8% of the first layer's HSE06 gap). In 73 cases drawn at random, a wider search from another seed found a passivated form over 0.1 eV lower in r²SCAN for 21, by up to 3.44 eV (74% of its binding energy). In 69 cases, VASP's r²SCAN binding energy on the same structures differed by 0.03 eV on average (0.5%).", "notes": ["The lone interstitial: In HSE06's charge −1 it brings the new bonds In16–F264 and Zn63–F264.", "In HSE06 the valence band of amorphous HfO₂ reaches into the gap of amorphous InGaZn₄O₇, to 0.30 eV, so a level or a Fermi level under that lies in that band.", "Bare: No vacancy was annealed. An ionic glass can close up around an ionised one, so charge +2 may reach lower forms, which would raise its levels. In two bulk cells of amorphous IGZO, anneals gained 0.5 to 0.9 eV, though much of that may have been the glass's own ageing.", "Bare: A level within about 1 eV of an edge of amorphous InGaZn₄O₇ may be that of a carrier which the glass traps by itself, beside the defect.", "Bare: At a level outside the gap of amorphous InGaZn₄O₇, one of the two charges would in time give its carrier to those bands. It stays at the defect here, since this thin cell's gap is wider or its own atoms hold it.", "With the passivant: Other charges were tried only in r²SCAN, which gave none that HSE06 took up. This cell can't show a shallow level."], "conventions": "Edges, levels and orbitals count from each functional's own valence edge of amorphous InGaZn₄O₇, where that layer comes nearest to the bare defect, though a lone interstitial inside that layer counts from the edge at its own place. A built-in field makes that edge vary with depth, which moves any energy that changes the charge. A binding energy is what it takes to remove the passivant, and a reaction energy is negative where passivation gives energy off. An energy at an edge or at mid-gap has the Fermi level there in amorphous InGaZn₄O₇, and each defect in its lowest held charge. Atoms keep their numbers in the clean stack, added ones follow those, and z runs across the layers. Each near atom is at its periodic image nearest the defect, so a bond may cross the cell's edge. An IAO charge is an atom's charge in our DFT code's intrinsic atomic orbitals.", "band_edges_eV": {"HSE06": {"amorphous InGaZn₄O₇": {"valence": 0.0, "conduction": 2.47}, "amorphous HfO₂": {"valence": 0.3, "conduction": 5.85}}, "HISS": {"amorphous InGaZn₄O₇": {"valence": 0.0, "conduction": 3.4}, "amorphous HfO₂": {"valence": 0.34, "conduction": 6.7}}, "TASK": {"amorphous InGaZn₄O₇": {"valence": 0.0, "conduction": 2.25}, "amorphous HfO₂": {"valence": 0.11, "conduction": 5.43}}, "r²SCAN": {"amorphous InGaZn₄O₇": {"valence": 0.0, "conduction": 1.32}, "amorphous HfO₂": {"valence": 0.16, "conduction": 4.6}}}, "binding_energy_eV": {"against a free F atom": {"at the valence edge": {"HSE06": 1.88, "HISS": 1.48, "r²SCAN": 3.15}, "at mid-gap": {"HSE06": 3.12, "HISS": 3.18, "r²SCAN": 3.81}, "at the conduction edge": {"HSE06": 4.35, "HISS": 4.87, "r²SCAN": 4.47}}}, "reaction_energy_at_mid-gap_eV": {"exchanging atoms with F₂ molecules": {"HSE06": -2.34, "HISS": -2.53, "r²SCAN": -2.95}}, "effect on the gap of amorphous InGaZn₄O₇": {"bare, it has the charge +2 across the gap, as a fixed charge or an ionised donor; with the passivant, it has the charge +1 across the gap, as a fixed charge or an ionised donor": ["HSE06", "HISS", "r²SCAN"]}, "lowest_held_charges_as_the_Fermi_level_rises_through_that_gap": {"bare": {"HSE06": ["+2"], "HISS": ["+2"], "TASK": ["+2"], "r²SCAN": ["+2"]}, "passivated": {"HSE06": ["+1"], "HISS": ["+1"], "r²SCAN": ["+1"]}}, "charge_transition_levels_eV": {"bare": {"+2/0": {"HSE06": 3.05, "HISS": 3.75, "TASK": 2.34, "r²SCAN": 2.11}}, "passivated": "No deep level was found."}, "agreement_of_the_functionals": {"spread_of_the_binding_energy_at_mid-gap": "0.69 eV, or 22% of HSE06's binding energy", "all_give_the_reaction_with_the_elements_one_sign": true, "all_give_one_effect_on_the_gap": true}, "bare_at_mid-gap_in_HSE06": [{"charge": "+2", "net_spin_moment_mu_B": 0, "atoms": [{"atom": "Ga9", "bonds_angstrom": {"O91": 1.842, "O122": 1.853, "O83": 1.872, "O241": 1.919}, "bond_angles_degrees": [88.4, 88.6, 94.8, 106.8, 141.2, 151.1]}, {"atom": "Zn53", "bonds_angstrom": {"O111": 1.925, "O217": 1.968, "O190": 2.01, "O142": 2.022}, "bond_angles_degrees": [86.5, 105.0, 108.4, 109.9, 118.2, 122.4], "iao_charge": 1.49, "iao_charge_in_the_clean_stack": 1.49}, {"atom": "In14", "bonds_angstrom": {"O137": 2.06, "O190": 2.117, "O132": 2.18, "O143": 2.189, "O97": 2.204}, "iao_charge": 1.06, "iao_charge_in_the_clean_stack": 1.04}, {"atom": "Zn32", "bonds_angstrom": {"O117": 1.962, "O190": 1.974, "O81": 2.021, "O241": 2.079}, "bond_angles_degrees": [86.8, 91.6, 106.4, 107.4, 118.8, 143.0], "iao_charge": 1.51, "iao_charge_in_the_clean_stack": 1.52}, {"atom": "Zn36", "bonds_angstrom": {"O97": 1.919, "O68": 1.944, "O220": 1.955, "O243": 2.073}, "bond_angles_degrees": [80.7, 93.2, 113.2, 114.3, 117.7, 125.1], "iao_charge": 1.47, "iao_charge_in_the_clean_stack": 1.49}, {"atom": "O190", "bonds_angstrom": {"Zn32": 1.974, "Zn53": 2.01, "In14": 2.117, "Hf174": 2.504}, "bond_angles_degrees": [88.1, 90.3, 96.8, 115.9, 125.3, 131.1], "iao_charge": -1.14, "iao_charge_in_the_clean_stack": -1.03}], "distances_across_the_defect_angstrom": {"Zn53–Zn32": 2.98, "Ga9–Zn53": 3.4, "Zn53–In14": 3.5, "Ga9–Zn32": 3.51, "In14–Zn32": 3.63, "Ga9–In14": 4.11}, "new_bonds_angstrom": {"Zn53–O190": 2.01, "Zn59–O122": 2.24}, "broken_bonds_angstrom": {"Zn36–O190": 3.34}, "largest_move_of_a_host_atom_angstrom": {"within 5 Å": 0.94, "beyond": 0.29}, "included_correction_for_periodic_images_eV": 0.15}], "passivated_in_HSE06": [{"charge": "+1", "net_spin_moment_mu_B": 0, "atoms": [{"atom": "F264", "bonds_angstrom": {"Ga9": 1.864, "In14": 2.164}, "bond_angles_degrees": [166.4], "iao_charge": -0.54}, {"atom": "Zn36", "bonds_angstrom": {"O68": 1.93, "O97": 1.931, "O220": 1.981, "O243": 2.021}, "bond_angles_degrees": [83.5, 93.0, 110.5, 114.3, 121.7, 125.9], "iao_charge": 1.48, "iao_charge_in_the_clean_stack": 1.49}, {"atom": "O190", "bonds_angstrom": {"Zn32": 1.997, "Zn53": 2.092, "In14": 2.203, "Hf174": 2.232}, "bond_angles_degrees": [90.3, 94.0, 94.5, 103.2, 116.2, 144.2], "iao_charge": -1.1, "iao_charge_in_the_clean_stack": -1.03}], "new_bonds_angstrom": {"Ga9–F264": 1.86, "In14–F264": 2.16, "Zn53–O190": 2.09}, "broken_bonds_angstrom": {"Zn36–O190": 2.93}, "largest_move_of_a_host_atom_angstrom": {"within 5 Å": 0.66, "beyond": 0.28}, "included_correction_for_periodic_images_eV": 0.03, "near_atoms_angstrom": {"F264": [0.0, 0.0, 0.0], "Ga9": [0.71, -1.66, 0.46], "In14": [-1.24, 1.65, -0.65], "O190": [-0.2, 2.17, 1.22], "Zn53": [1.77, 1.54, 0.86], "O83": [1.58, -1.51, -1.24], "O241": [0.07, -1.17, 2.4], "O132": [-0.33, 0.86, -2.55], "O122": [-0.77, -2.62, -0.03], "Zn59": [0.13, -1.04, -2.61], "Zn28": [-2.41, -1.47, -0.01], "Zn32": [-0.36, 0.85, 2.71], "O137": [-2.86, 0.39, -0.21], "O111": [2.32, 1.55, -1.0], "O217": [2.63, 0.25, 2.09], "O91": [2.14, -2.44, 1.31], "Zn64": [1.24, 2.09, -2.56], "O97": [-0.47, 3.7, -1.09], "Hf174": [0.42, 3.86, 2.54], "Zn36": [-1.82, 4.35, 0.13], "O220": [-3.41, 3.35, 0.75], "O243": [-1.46, 4.55, 2.11], "O68": [-2.24, -4.77, -0.08]}}], "charges_tried_and_not_held_with_the_passivant": {"r²SCAN": {"0": "an electron lay in the stack's own empty states, wholly or in part"}}, "run_times": ["r²SCAN relaxation in our DFT code, 38 runs (262 to 264 atoms): 108 to 1,723 s each on 16 vCPUs (AMD EPYC, Intel Xeon).", "search of the defect's forms with the learned potential PET-MAD, 6 runs (262 to 264 atoms): 176 to 736 s each on 16 vCPUs (AMD EPYC, Intel Xeon).", "r²SCAN single point with a search for lower states in our DFT code, 5 runs (262 to 264 atoms): 173 to 317 s each on 32 vCPUs (AMD EPYC).", "r²SCAN rough single points on the proposed forms in our DFT code, 15 runs (262 to 264 atoms): 86 to 532 s each on 16 vCPUs (AMD EPYC, Intel Xeon).", "relaxations with a learned potential, and not DFT, 8 runs (262 to 264 atoms): 7 to 22 s each on one shared H100.", "HSE06 relaxation in our DFT code, 3 runs (262 to 263 atoms): 21 to 42 s each on one H200.", "HSE06 single point with a search for lower states in our DFT code (263 atoms): 1,211 s on 32 vCPUs (AMD EPYC).", "HSE06 relaxation in our DFT code, 3 runs (262 atoms): 29 to 50 s each on one H100.", "HSE06 single point with a search for lower states in our DFT code (262 atoms): 61 s on one H100.", "HSE06 single point with a search for lower states in our DFT code, 3 runs (262 to 264 atoms): 62 to 69 s each on one H200.", "HISS single point with a search for lower states in our DFT code (262 atoms): 84 s on one H100.", "HISS single point with a search for lower states in our DFT code (263 atoms): 1,617 s on 32 vCPUs (AMD EPYC).", "HISS single point with a search for lower states in our DFT code, 2 runs (262 to 263 atoms): 87 to 104 s each on one H200.", "TASK single point with a search for lower states in our DFT code, 3 runs (262 to 263 atoms): 174 to 575 s each on 32 vCPUs (AMD EPYC).", "HSE06 relaxation in our DFT code, 2 runs (264 atoms): 400 to 402 s each on 32 vCPUs (AMD EPYC)."]}